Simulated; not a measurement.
{"formula": "CsEr2Ag3Te5", "space_group": "Cmcm", "property": "effective masses", "method": {"name": "r²SCAN+rVV10 without spin–orbit coupling or phonons, as the bare bands' conductivity masses, averaged over each edge's carriers at 300 K", "program": "Our DFT code and BoltzTraP2 26.3.1", "known_error": "We have no test with 4f electrons in the core, and in our tests against HSE06 with spin–orbit coupling, r²SCAN's mean masses were 8% off for the electrons of 12 semiconductors and 13% off for the holes of nine, which were mostly too light."}, "notes": ["A carrier's mass is the harmonic mean over directions.", "The distance to the next band is the least at one k-point, among the states within 0.1 eV of the edge.", "Spin–orbit coupling on its heavy atoms can change the masses markedly.", "Real 4f levels, which are left out, can lie within the gap, and then take the place of a band edge.", "Coordinates of k are in the reciprocal axes of the conventional cell.", "The remaining notes are on the crystal's structure and ground state.", "Er is calculated as trivalent, with its 4f electrons held in the core, so their moment and levels are left out. Its PAW file is pslibrary's, regenerated with an added f projector that was set by agreement with VASP.", "r²SCAN+rVV10 puts Cu's and Ag's filled d levels too high, so such a compound's gap is typically 0.6 to 1.1 eV too narrow, and can close.", "With spin–orbit coupling a gap in r²SCAN+rVV10 is usually too narrow, so it needn't be nearer the real one than the gap without.", "The ground state's values with spin–orbit coupling are our DFT code's without it, plus the changes that VASP finds in r²SCAN, since our DFT code can't add it with our PAW files that hold 4f electrons in the core."], "caution": "The crystal's structure or ground state is in some doubt; see the notes after the results.", "structure": {"cell": {"a": 4.497, "b": 16.239, "c": 18.397}, "sites": [["Cs", "4c", 0, 0.0558, 0.25], ["Ag", "4c", 0, 0.3403, 0.25], ["Ag", "8f", 0, 0.4194, 0.5355], ["Er", "8f", 0, 0.1935, 0.5947], ["Te", "4c", 0, 0.7425, 0.25], ["Te", "8f", 0, 0.1774, 0.0706], ["Te", "8f", 0, 0.4334, 0.1187]], "relaxed_in": "r²SCAN+rVV10", "starting_structure": "a measured one from the Crystallography Open Database"}, "values": {"electron_mass_mₑ": 0.56, "electron_masses_by_direction_mₑ": {"along a": 0.23, "along c": 1.7, "along b": 2.5}, "electron_density_of_states_mass_mₑ": 0.84, "effective_density_of_conduction_states_at_300_K_per_cm3": 1.9e+19, "conduction_bottom_at": "zone-boundary point k = (0, 1, 0)", "distance_to_the_next_conduction_band_eV": 0.0, "hole_mass_mₑ": 0.38, "hole_masses_by_direction_mₑ": {"along a": 0.18, "along c": 0.61, "along b": 1.4}, "hole_density_of_states_mass_mₑ": 0.49, "effective_density_of_valence_states_at_300_K_per_cm3": 8.7e+18, "valence_top_at": "Γ", "distance_to_the_next_valence_band_eV": 0.09}, "ground_state": {"method": "r²SCAN+rVV10", "program": "our DFT code", "energy_above_hull_meV_per_atom": 0, "magnetic_order_without_4f_moments": "none"}, "notes_on_the_results": {"notes": ["The remaining notes are on the crystal's structure and ground state.", "The ground state's band edges weren't searched for again with spin–orbit coupling, so its gap with that may be too wide."]}, "run_times": {"this_property": ["Our DFT code, r²SCAN+rVV10 single point with band energies, 6 runs (22 atoms, 20 k-points): from 17 s (bands at 28 k-points) to 1.7 min (bands at 320 k-points) on 16 vCPUs (AMD EPYC), summing to 6.6 min.", "BoltzTraP2, band interpolation and Boltzmann transport (22 atoms, 8 bands, 642 irreducible k-points): 9 s on 4 vCPUs (AMD EPYC).", "Together these used 1.8 vCPU-hours."]}}